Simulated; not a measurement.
{"formula": "Ba4AuIn", "space_group": "C2/c", "property": "Bader charges", "method": {"name": "r²SCAN, with Bader's analysis of the density", "program": "our DFT code", "known_error": "In our tests on over 100 crystals, our DFT code's and VASP's mean charges of an element differed by 0.01 e in the median, and by about 0.3 e at most, in perchlorates, where our DFT code's match a calculation with all the electrons."}, "notes": ["A Bader charge is not an oxidation state: in a salt it's usually smaller, and in an alloy it also counts how the atoms share the space.", "Our own script averages the atoms' charges, and gives any maximum of the density on a bond between two like atoms of a non-metal or metalloid to those atoms.", "The values leave out spin–orbit coupling.", "The remaining notes are on the crystal's structure and ground state.", "r²SCAN can give a metal moments that are too large, or that the real one lacks, and can choose the wrong order."], "caution": "Some of these results are doubtful; see the notes after them.", "values": {"mean_charges_e": null}, "structure": {"cell": {"a": 10.747, "b": 15.801, "c": 7.766, "beta": 124.08}, "sites": [["Ba", "8f", 0.1197, 0.1794, 0.0889], ["Ba", "8f", 0.2078, 0.4415, 0.2873], ["Au", "4e", 0, -0.0007, 0.25], ["In", "4e", 0, 0.6333, 0.25]], "relaxed_in": "r²SCAN", "starting_structure": "a calculated one from the Alexandria database"}, "ground_state": {"method": "r²SCAN", "program": "our DFT code", "energy_above_hull_meV_per_atom": 55, "magnetic_order": "ferromagnetic", "kind_of_order_is_decided_in_this_method": false}, "notes_on_the_results": {"notes": ["A run for this analysis departs from the ground state's: a moment differs by 0.64 μB. So one of the two isn't converged, or they are in different states. For that reason its figures, which follow, don't count as the crystal's values.", "Bader charges, in e, as each element's mean: Ba +0.93, Au −1.58 and In −2.12.", "The atoms' regions have mean volumes, in Å³, of: Ba 40.6, Au 43.7 and In 66.8.", "The remaining notes are on the crystal's structure and ground state.", "The magnetic order is undecided, since a rougher run with opposed spins, which are slight within the atomic spheres, ended near or below parallel spins and wasn't followed up."]}, "run_times": {"this_property": ["Our DFT code, r²SCAN single point with Bader charges (12 atoms, 168 k-points, spin-polarised): 10 min on 16 vCPUs (AMD EPYC)."]}}